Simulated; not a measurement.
{"material": "I4/mmm In(101) on R-3m Sr₃V₂O₈(0001)", "family": "metals on semiconductors and insulators", "design": {"substrate": "Sr3V2O8", "film": "In", "fit": 1}, "method": "One abrupt interface between two stoichiometric slabs in vacuum, at 0 K, with the film strained to the substrate. Indices are on the axes of each space group's standard setting. Each crystal was relaxed beforehand in r²SCAN+rVV10 in VASP. The learned potential PET-MAD ranked its faces and endings, and with D3 chose the arrangement, and but for magnetic metals and some other magnets set the film's thinning and inner displacements and each slab's far face, which DFT holds as they are. r²SCAN+rVV10 in our DFT code (PAW, 480 eV, dipole correction) relaxed up to 6 Å on each side of the interface, and the same atoms of each slab alone, for up to three pairs of endings. The values are those of the pair with the highest work of separation less the cost of its two cuts, which is the potential's less what the bare slabs gain in DFT. Band edges are those of the unstrained bulk crystals in HSE06, plus any spin–orbit shift from r²SCAN in VASP, lined up by the atoms' potentials in each slab's middle, and followed to the interface along any field there.", "check_against_measurements": {"summary": "The barriers were compared with published measurements on 249 pairs, whatever face was measured and with a pair's two barriers related by its measured gap, and were 0.45 eV off for electrons and 0.53 for holes (root mean square), with the largest misses on wide gaps. Their differences between two substrates under one metal beat predicting none, though for electrons only narrowly without the gaps of over 5 eV, but those between two metals on one substrate didn't: they were 0.44 eV off against 0.38, though 70% of those measured at 0.2 eV or more had the right sign. The works were compared with those of 62 pairs, mostly from liquid drops on ceramics or glass and then raised by 28% (the median by which the solid metals' calculated surface energies exceed their liquids' measured surface tensions), and were 0.76 J/m² too high on average, most of all on nitrides, SiC and diamond, and their differences were worse than predicting none (1.04 against 0.54 J/m²). The dipole is unchecked. Where two metals' barriers were calculated to differ by 0.65 eV or more, the measured difference was typically a third of that, so a ranking of metals is the calculation's, and may not hold in real contacts. The 25 electron barriers that were calculated at 0.6 eV or less, with 1.5 eV or more for holes, were 0.5 eV too low on average. About a fifth of the library was added after this comparison: most of its magnets, ordered alloys and semimetals, every crystal of over 24 atoms, and those with Pr, Nd or a noble gas. Eleven electron barriers with those metals, seven of them Cr's, were then 0.77 eV off, or 0.43 without Cr on BN, which was 2.2 eV too low. Three more were stopped unfinished.", "properties": {"electron barrier": {"bar": "missed, with an error in a change of substrate of 0.63 eV, against a bar of 0.40 and 1.31 for predicting no change", "least_change_taken_as_resolved": "0.65 eV"}, "hole barrier": {"bar": "missed, with an error in a change of substrate of 0.80 eV, against a bar of 0.40 and 1.71 for predicting no change", "least_change_taken_as_resolved": "0.8 eV"}}, "failed": {"a barrier's change between two metals on one substrate": "an error of 0.44 eV, against a bar of 0.40 and 0.38 for predicting no change", "work of separation": "an error in a change of 1.04 J/m², against a bar of 0.45 and 0.54 for predicting no change"}}, "warnings": ["Nothing tests how far the two crystals would react in time, or whether this interface could be grown. Other faces, endings or oxygen contents can give very different values."], "caution": "Some of these results are doubtful; see the notes after them.", "substrate": {"formula": "Sr3V2O8", "space_group": "R-3m", "face": "(0001)", "cells_in_the_ending": 1, "outer_planes_before_relaxing": "Sr, O₃ at 0.6 Å, V at 1.2 Å, SrO at 2.5 Å", "on_the_relaxed_bare_face": "each element's outermost atom lies at a depth of 0.0 Å for Sr, 0.2 Å for O and 1.0 Å for V", "hse06_gap_eV": 5.23, "r2scan_rvv10_gap_without_spin_orbit_coupling_eV": 4.06, "spin_orbit_coupling_included": true, "bare_ionisation_energy_eV": 5.37, "bare_electron_affinity_eV": 0.14}, "film": {"formula": "In", "space_group": "I4/mmm", "face": "(101)", "cells_in_the_ending": 1, "outer_planes_before_relaxing": "In, In at 2.7 Å", "note": "The lattice lengths are the unstrained crystal's, and the bare levels the strained film's.", "bare_work_function_eV": 3.97}, "fit": "3 cells of In(101) on 1 of Sr₃V₂O₈(0001), with [13-1] along [1-210], in 27.0 Å² and 54 atoms; the film is strained by −2.6% and −3.2% in the plane and +4.7% along its normal", "values": {"electron_barrier_eV": 1.7, "hole_barrier_eV": 3.53, "work_of_separation_J_per_m2": 0.49, "shortest_distance_across_A": 2.46, "interface_dipole_eV": 2.12}, "standard_errors": {}, "definitions": {"electron_barrier_eV": "The substrate's conduction edge less the Fermi level.", "hole_barrier_eV": "The Fermi level less the substrate's valence edge.", "work_of_separation_J_per_m2": "The energy to part the interface into two relaxed slabs, with the film still strained.", "shortest_distance_across_A": "The shortest distance between an atom of the substrate and one of the film.", "interface_dipole_eV": "How far joining raises the film's levels against the substrate's, from where a common vacuum level puts them."}, "search": ["the learned potential PET-MAD, with D3's dispersion, relaxed 32 placings, and has a work of separation of 0.51 J/m² for this one", "Sr₃V₂O₈ ends, before relaxing and in one cell of its face, in Sr, O₃ at 0.6 Å, V at 1.2 Å, SrO at 2.5 Å"], "other_endings": [], "bonding": "shortest distance across 2.46 Å (In–O, the film's atom first); contacts within 1.17 times their covalent radii and 0.7 Å of both atoms' shortest: In–Sr 7.4 per nm² at 3.57 Å", "structure": {"cell_A": [[5.579, 0.0, 0.0], [-2.789, 4.831, 0.0], [0.0, 0.0, 46.08]], "symbols": "Sr O O O V O Sr O V O O O Sr Sr O O O V O Sr O V O O O Sr Sr O O O V O Sr O V O O O Sr In In In In In In In In In In In In In In In", "substrate_atoms": 39, "positions_from_the_learned_potential_A": [[5.48, 0.01, 6.79], [4.23, 2.18, 7.22], [1.51, 2.73, 7.42], [2.42, 0.12, 7.04], [2.74, 1.61, 7.81], [-2.6, 4.67, 9.07], [-0.16, 3.41, 9.21], [2.88, 1.29, 9.48], [5.57, 0.0, 10.75], [1.4, 3.99, 11.28], [-1.42, 4.08, 11.42], [-0.07, 1.63, 11.25], [2.79, 1.61, 11.89], [0.0, 3.22, 13.31], [1.4, 0.81, 13.91], [4.18, 0.81, 13.91], [2.79, 3.22, 13.91], [2.79, 4.83, 14.5], [-0.0, 3.22, 15.72], [2.79, 1.61, 15.96], [2.79, 4.83, 16.19], [-0.0, 3.22, 17.42], [4.18, 2.42, 18.01], [1.4, 2.42, 18.01], [2.79, 0.0, 18.01], [2.79, 4.83, 18.6], [2.79, 1.61, 20.02], [1.31, 4.06, 20.5], [-1.48, 3.92, 20.69], [0.09, 1.59, 20.68], [-0.01, 3.22, 21.18], [3.19, 1.51, 22.51], [2.54, 4.75, 22.66], [0.24, 3.37, 22.86], [2.73, 1.56, 24.15], [1.15, 1.02, 24.43], [3.84, 0.62, 25.12], [2.88, 3.16, 24.68], [-0.1, 3.11, 25.13], [0.38, 3.97, 39.29], [-1.49, 3.98, 36.5], [-0.57, 2.39, 33.71], [0.34, 3.95, 30.95], [4.03, 0.69, 27.48], [0.38, 0.75, 39.29], [4.09, 0.76, 36.5], [2.22, 4.0, 33.71], [0.29, 0.7, 30.95], [1.29, 2.3, 28.32], [3.17, 2.36, 39.29], [1.3, 2.37, 36.5], [2.22, 0.78, 33.71], [3.14, 2.28, 30.95], [-1.57, 3.94, 28.31]], "relaxed_positions_A": [[5.48, 0.01, 6.79], [4.23, 2.18, 7.22], [1.51, 2.73, 7.42], [2.42, 0.12, 7.04], [2.74, 1.61, 7.81], [-2.6, 4.67, 9.07], [-0.16, 3.41, 9.21], [2.88, 1.29, 9.48], [5.57, 0.0, 10.75], [1.4, 3.99, 11.28], [-1.42, 4.08, 11.42], [-0.07, 1.63, 11.25], [2.79, 1.61, 11.89], [0.0, 3.22, 13.31], [1.4, 0.81, 13.91], [4.18, 0.81, 13.91], [2.79, 3.22, 13.91], [2.79, 4.83, 14.5], [0.0, 3.22, 15.72], [2.79, 1.61, 15.96], [2.79, 4.83, 16.19], [0.0, 3.22, 17.42], [4.18, 2.42, 18.01], [1.4, 2.42, 18.01], [2.79, 0.0, 18.01], [2.79, 4.83, 18.6], [2.79, 1.61, 20.02], [1.31, 4.07, 20.48], [-1.48, 3.92, 20.66], [0.1, 1.59, 20.65], [-0.01, 3.22, 21.16], [3.19, 1.53, 22.47], [2.54, 4.76, 22.66], [0.24, 3.37, 22.83], [2.74, 1.57, 24.12], [1.16, 1.04, 24.41], [3.86, 0.62, 25.05], [2.9, 3.17, 24.66], [-0.09, 3.12, 25.13], [0.39, 3.94, 39.33], [-1.48, 3.95, 36.55], [-0.57, 2.36, 33.76], [0.33, 3.9, 30.95], [4.07, 0.68, 27.5], [0.39, 0.72, 39.33], [4.1, 0.73, 36.55], [2.22, 3.98, 33.76], [0.3, 0.66, 30.97], [1.3, 2.28, 28.31], [3.18, 2.33, 39.33], [1.31, 2.34, 36.55], [2.22, 0.75, 33.76], [3.13, 2.25, 30.97], [-1.54, 3.92, 28.3]], "largest_force_eV_per_A": 0.048}, "notes_on_the_results": {"known_limit": "Against measurements of liquid metals on crystals with a gap, this method's works of separation did worse than predicting no change. They are those of ideal, clean faces, and can be many times the measured ones, above all on diamond, SiC and nitrides. Our DFT code often warns that a k-mesh, which is shifted off Γ, lacks the crystal's symmetry. For 107 bulk crystals with that warning, the HSE06 gaps were within 0.1 eV of VASP's. Its effect on the slabs is untested. ", "warnings": ["The calculated cell of In differs in shape from its measured one by over 5%, so the fit and the strains may not be the real crystal's."]}, "run_times": ["structure search with the learned potential PET-MAD and D3 (54 atoms): 203 s on 16 vCPUs (AMD EPYC).", "r²SCAN+rVV10 potentials and edges of a bulk crystal in our DFT code (13 atoms): 11 s on 16 vCPUs (AMD EPYC).", "HSE06 band edges of a bulk crystal in our DFT code (13 atoms): 22 s on 16 vCPUs (AMD EPYC).", "r²SCAN+rVV10 relaxation of a slab in our DFT code, 3 runs (15 to 54 atoms): 18 to 307 s each on 16 vCPUs (AMD EPYC, Intel Xeon).", "r²SCAN+rVV10 single point of a slab in our DFT code, 3 runs (15 to 54 atoms): 18 to 182 s each on 16 vCPUs (AMD EPYC, Intel Xeon)."]}